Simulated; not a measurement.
{"formula": "Ca2InAlSe5", "space_group": "Cmc2_1", "property": "band gap", "method": {"name": "HSE06, without phonons or spin–orbit coupling, but for the values that name the coupling", "program": "dft", "known_error": "In our tests on 150 semiconductors to which it gave 1 to 4 eV, HSE06 missed the measured gap by 0.3 eV on average, and was up to about 1 eV too narrow in ionic ones."}, "notes": ["HSE06's band edges were sought on its k-mesh, at points where the ground state's bands lie at or near their edges, and where its own levels pointed to a narrower gap. So a place that symmetry doesn't fix is usually taken from those bands, and is only rough.", "Coordinates of k are in the reciprocal axes of the conventional cell."], "values": {"band_gap_eV": 2.16, "gap_type": "indirect", "valence_top_at": "near k = (0.2, 1, 0)", "conduction_bottom_at": "Γ", "least_direct_gap_eV": 2.2, "least_direct_gap_at": "Γ", "band_gap_with_spin_orbit_eV": 2.13}, "structure": {"cell": {"a": 3.936, "b": 17.817, "c": 12.493}, "sites": [["Ca", "4a", 0, 0.1085, 0], ["Ca", "4a", 0, 0.1259, 0.3525], ["In", "4a", 0, 0.2141, 0.6382], ["Al", "4a", 0, 0.4402, 0.2378], ["Se", "4a", 0, 0.0447, 0.628], ["Se", "4a", 0, 0.2821, 0.9887], ["Se", "4a", 0, 0.3114, 0.2929], ["Se", "4a", 0, 0.3608, 0.6705], ["Se", "4a", 0, 0.5026, 0.4018]], "relaxed_in": "r²SCAN+rVV10", "starting_structure": "a calculated one from the Alexandria database"}, "ground_state": {"method": "r²SCAN+rVV10", "program": "dft", "energy_above_hull_meV_per_atom": 36, "band_gap_eV": 1.76, "magnetic_order": "none"}, "notes_on_the_results": {"notes": ["The gap with spin–orbit coupling is HSE06's, less the 0.03 eV that the coupling takes from the gap in r²SCAN on this structure."]}, "run_times": {"this_property": ["HSE06 single point with band energies (18 atoms, 24 k-points, bands at 5 k-points): 37 s on 16 vCPUs (AMD EPYC).", "r²SCAN single point, 2 runs (18 atoms): 16 s (24 k-points) and 40 s (120 k-points) on 4 vCPUs (AMD EPYC).", "r²SCAN single point with band energies (18 atoms, 24 k-points, bands at 50 k-points): 19 s on 16 vCPUs (AMD EPYC).", "r²SCAN single point with band energies (18 atoms, 24 k-points, bands at 23 k-points): 28 s on 4 vCPUs (AMD EPYC).", "r²SCAN+SOC single point with band energies (18 atoms, 24 k-points, with a search for the band edges over many further k-points): 1.7 min on 16 vCPUs (AMD EPYC).", "Together these used 48 vCPU-minutes.", "Of these, the runs added for a study of the band edges with spin–orbit coupling (methods run: r²SCAN, r²SCAN+SOC) used 38 vCPU-minutes.", "A calculation may also rest on runs that weren't added for it."]}}